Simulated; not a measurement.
{"formula": "Cs2NaRh3F12", "space_group": "R-3m", "property": "refractive index and optical absorption", "method": {"name": "r²SCAN by independent particles, moved to HSE06's gap, without excitons, local fields, phonons or spin–orbit coupling", "program": "dft"}, "notes": ["If this gap lies between the filled and the empty d levels of Rh, excitations within that shell can absorb light far below it.", "The onsets share the error of HSE06's gap. In our tests on 13 compounds of Ru, Rh or Os without moments, to which it gave under 2.3 eV, HSE06's gap was always wider than the measured one, by 0.35 eV on average.", "Coordinates of k are in the reciprocal axes of the conventional cell.", "The remaining notes are on the crystal's structure and ground state.", "In our tests on compounds of Rh, Ir, Pd, Pt or Au with oxygen or a halogen, the gap in r²SCAN was typically 30 to 50% narrower than HSE06's, which may itself be too wide."], "caution": "Some of these results are doubtful; see the notes after them.", "structure": {"cell": {"a": 7.354, "c": 18.981}, "sites": [["Cs", "6c", 0, 0, 0.3726], ["Na", "3a", 0, 0, 0], ["Rh", "9d", 0.5, 0, 0.5], ["F", "18h", 0.137, 0.863, 0.1825], ["F", "18h", 0.1483, 0.8517, 0.936]], "relaxed_in": "r²SCAN", "starting_structure": "a calculated one from the Alexandria database"}, "values": {"refractive_index_at_long_wavelengths": 1.67, "electronic_permittivity": 2.8, "refractive_index_at_589_nm": 1.72, "refractive_index_at_589_nm_by_polarisation": {"across c": 1.74, "along c": 1.66}, "birefringence_at_long_wavelengths": 0.058, "birefringence_at_589_nm": 0.089, "abbe_number": 19, "onset_of_direct_absorption_at_1_per_μm_eV": 3.4, "onset_above_band_gap_eV": 0.03, "onset_of_direct_absorption_at_10_per_μm_eV": 4.1, "direct_absorption_at_589_nm_per_μm": 0, "efficiency_of_an_ideal_solar_cell_0.5_μm_thick_by_direct_absorption_percent": 1.7}, "ground_state": {"method": "r²SCAN", "program": "dft", "energy_above_hull_meV_per_atom": 8, "magnetic_order": "none"}, "notes_on_the_results": {"notes": ["The shift to HSE06's gap, of 1.82 eV, is probably set by d or f levels. It would then be false for the other transitions, and this spectrum far from the real one.", "Every transition is moved up by 1.82 eV, which makes the least direct gap 3.37 eV, as in HSE06. That is also its band gap.", "The transition across r²SCAN's least direct gap, at the zone-boundary point k = (0, 0, 1.5), is forbidden or nearly so: its Kane energy 2|p|²/m is under 0.01 eV. No transition at that point up to 3.0 eV higher has a mean Kane energy of 1 eV.", "Some polarisation reaches 1 per μm at 3.39 eV, and at 4.53 eV all of them do, a spread of 1.14 eV. By axis, it is first reached at 3.39 eV across c and 4.53 eV along c.", "Up to 10 eV, the mean ε₂, smoothed by 0.1 eV, has peaks of 2.3 at 4.3 eV, 1.7 at 4.7 eV, 3.6 at 8.6 eV and 2.7 at 9.2 eV.", "The shift exceeds the gap that it corrects, so the strength of the absorption near the edge is uncertain.", "Spin–orbit coupling, which is left out, narrows the least direct gap by 0.18 eV, and may move the onsets by as much.", "The remaining notes are on the crystal's structure and ground state.", "The crystal lies 8 meV per atom above another structure of this formula, one built by analogy with a form of Cs₂NaCr₃F₁₂, in space group P2_1/m."], "on_the_method": {"known_error": "In our test on pyrite, in which so large a shift was set by d levels, this method put the edge of absorption over 1 eV too high."}}, "run_times": {"this_property": ["HSE06 single point with band energies (18 atoms, 3×3×3 k-mesh, bands at 3 k-points): 29 s on 16 vCPUs (Intel Xeon).", "r²SCAN single point with independent-particle optics (18 atoms, 4×4×4 k-mesh, 157 bands, k·p interpolation between the k-points): 47 s on 4 vCPUs (Intel Xeon).", "r²SCAN single point with independent-particle optics (18 atoms, 4×4×4 k-mesh, 1 k-point for the optics, 43 empty bands): 19 s on 4 vCPUs (Intel Xeon).", "Together these used 12 vCPU-minutes."]}}